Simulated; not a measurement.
{"formula": "V2RuGa", "space_group": "Immm", "property": "magnetic moments under pressure", "method": {"name": "r²SCAN, from cells of slightly less and more volume with the shape and atoms relaxed, at 0 K", "program": "dft", "known_error": "In our tests of r²SCAN on three strongly magnetic metals, the net moment's fall with pressure was within 12% of the measured one in two of them, but three times too small in YFe₂, and in 29 crystals whose d ln m/d ln V was 1 or more, another meta-GGA found no magnetic order in half, and typically differed by a factor of two in the rest."}, "caution": "The crystal's structure or ground state is in some doubt; see the notes after the results.", "structure": {"cell": {"a": 3.064, "b": 4.115, "c": 8.557}, "sites": [["V", "4i", 0, 0, 0.239], ["Ru", "2b", 0, 0.5, 0.5], ["Ga", "2d", 0.5, 0, 0.5]], "relaxed_in": "r²SCAN", "starting_structure": "a calculated one from the Alexandria database"}, "values": {"log_moment_slope_with_log_volume": 12.4, "hydrostatic_bulk_modulus_GPa": 168}, "ground_state": {"method": "r²SCAN", "program": "dft", "energy_above_hull_meV_per_atom": 86, "magnetic_order": "antiferromagnetic"}, "notes_on_the_results": {"notes": ["With 2% less and more volume (steps of 0.02 in ln V), and the shape and atoms relaxed, in the same magnetic order, the pressure changes by +3.52 and −3.20 GPa, which is a bulk modulus of 168 GPa. Each 1% of volume changes a by 0.36%, b by 0.45% and c by 0.20%.", "The integral of the spin density's size, which is 0.53 μB per atom, changes by −27.57% when squeezed and by +21.91% when stretched, so d ln m/d ln V is 12.37.", "The remaining notes are on the crystal's structure and ground state.", "DFT often gives a metal weak moments that the real one lacks, so this one's may not be real."]}, "run_times": {"this_property": ["r²SCAN relaxation in a fixed cell, 10 runs (8 atoms, 792 k-points, spin-polarised): from 14 s (1 step) to 31 s (3 steps) on 16 vCPUs (Intel Xeon), summing to 3.7 min."]}}